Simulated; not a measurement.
{"formula": "Sr2Pa2O5Se2", "space_group": "I4/mmm", "property": "orbital make-up of the electronic states", "method": {"name": "r²SCAN, with Löwdin's projections of the states", "program": "our DFT code", "known_error": "In our tests on 61 crystals, our DFT code and VASP agreed within 0.05 eV on a centre and 1 point on a share nine times in ten, but another choice of orbitals often changes a share by 10 to 60% of itself, and typically moves a centre by 0.1 eV, or by 0.3 for an early metal's d and 0.7 for a metal's p."}, "notes": ["Our DFT code projects the states on free atoms' orbitals, made orthogonal by Löwdin's method, and our own script averages over energy, so counts and shares are approximate.", "A shell's centre is the mean energy of the middle 80% of its filled states, over all its element's atoms, and its marks are the means around their 10% and 90% points. Its count includes its share of the bonds, so a formally empty shell has one too.", "What a shell has below the lowest energy that is counted, as in the 2s bands of N, O and F, is left out, so its count can be short.", "Energies are from the valence-band top, and states are counted down to −12 eV. A shell may have gaps between its marks, so its centre is a mean and needn't be a level. Weight in a distant band can pull a mark far out, and the centre too.", "In reality the 5f states of Pa are much changed by spin–orbit coupling and by correlation, which are left out, so their figures are only a rough guide.", "The shares of the highest filled and the lowest empty state are means over any states that are degenerate with them. Those within 0.3 eV can differ, since a flatter band nearby can outweigh that state.", "The rest of the states lies in shells that aren't named, such as most elements' outer s, or in no orbital, as between the atoms. Most metals' empty p shells aren't projected on, so their neighbours' counts and shares take in part of that weight.", "The empty d shell of Sr is projected on for the shares, and not for the counts.", "The d shells of Sr and Pa are wide enough to take in part of the neighbours' states, so their weight in the filled states can be too high.", "These states are calculated without spin–orbit coupling, which would split Se 4p.", "The remaining notes are on the crystal's structure and ground state.", "Few compounds of Pa have been made, so a missing competing phase is likelier than usual.", "Where empty 5f levels set the gap, that in r²SCAN can be far narrower than a hybrid functional's, and we haven't tested it against measurement.", "With spin–orbit coupling a gap in r²SCAN is usually too narrow, so it needn't be nearer the real one than the gap without."], "values": {"filled_shells": {"Pa 6d": {"electrons_per_atom": 1.7, "centre_eV": -4.08, "lower_mark_eV": -5.7, "upper_mark_eV": -2.3}, "Pa 5f": {"electrons_per_atom": 1.5, "centre_eV": -2.82, "lower_mark_eV": -4.2, "upper_mark_eV": -0.8}, "O 2p": {"electrons_per_atom": 4.7, "centre_eV": -3.37, "lower_mark_eV": -4.7, "upper_mark_eV": -2.0}, "Se 4p": {"electrons_per_atom": 5.1, "centre_eV": -1.02, "lower_mark_eV": -2.1, "upper_mark_eV": -0.4}}, "shares_within_0.3_eV_of_the_valence_band_top_percent": {"Se 4p": 82, "Pa 5f": 6, "Sr 4d": 5, "Pa 6d": 3, "O 2p": 3, "the rest": 2}, "shares_within_0.3_eV_of_the_conduction_band_bottom_percent": {"Pa 5f": 98, "Pa 6d": 1}, "shares_of_the_highest_filled_state_percent": {"Se 4p": 85, "Pa 5f": 8, "Pa 6d": 5, "O 2p": 1, "the rest": 2}, "shares_of_the_lowest_empty_state_percent": {"Pa 5f": 97, "Pa 6d": 3}}, "structure": {"cell": {"a": 4.303, "c": 25.338}, "sites": [["Sr", "4e", 0, 0, 0.3255], ["Pa", "4e", 0, 0, 0.0834], ["O", "2a", 0, 0, 0], ["O", "8g", 0, 0.5, 0.097], ["Se", "4e", 0, 0, 0.1983]], "relaxed_in": "r²SCAN", "starting_structure": "a calculated one from the Alexandria database"}, "ground_state": {"method": "r²SCAN", "program": "our DFT code", "energy_above_hull_meV_per_atom": 58, "magnetic_order": "none"}, "run_times": {"this_property": ["Our DFT code, r²SCAN single point with density of states, 2 runs (11 atoms, 6×6×6 k-mesh, 13×13×13 k-mesh for the density of states): 17 to 49 s each on 16 vCPUs.", "Of these, the runs added for the analysis of the shells (methods run: r²SCAN) used 13 vCPU-minutes.", "Of these, the runs added for the analysis of the band edges (methods run: r²SCAN) used 4.5 vCPU-minutes.", "A calculation may also rest on runs that weren't added for it."]}}